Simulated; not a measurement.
{"formula": "Ba2Si", "space_group": "Pnma", "property": "Seebeck coefficient against doping and temperature", "of": {"carriers": "holes"}, "method": {"name": "Boltzmann equation at a constant relaxation time, on r²SCAN's bands with spin–orbit coupling", "program": "The DFT code and BoltzTraP2 26.3.1", "known_error": "In our tests on 18 doped crystals with gaps under 1 eV in r²SCAN, it missed 76 measured coefficients by 24 μV/K in the median, and nine in ten by under 100. Our checks add no k-points between the lines that a note describes, so a value can occasionally be off by several times what they show, above all where many bands cross near an edge, as in a supercell."}, "notes": ["The undoped values hang on the gap, and the coefficient above all on the assumption that electrons and holes have the same relaxation time.", "Each mass is that of one parabolic band with as many holes and the same conductivity or Seebeck coefficient. Those are of the holes alone, and count the undoped crystal's own among them.", "The values without an axis are for grains of all orientations side by side.", "While one sign of carrier conducts, the coefficient depends on how the relaxation time changes with energy, and not on its length. The second set of values has scattering in proportion to the density of states, which in doped crystals missed measurements by more, nearly always falling short, and sometimes had the wrong sign.", "Doping only moves the Fermi level in the static crystal's bands, which is crude at 10²¹ per cm³. Phonon drag and polarons are left out, and whether the crystal can be so doped or so heated isn't calculated."], "caution": "Some of these results are doubtful; see the notes after them.", "structure": {"cell": {"a": 8.465, "b": 5.411, "c": 10.121}, "sites": [["Ba", "4c", 0.0189, 0.25, 0.1715], ["Ba", "4c", 0.1464, 0.25, 0.5835], ["Si", "4c", 0.2492, 0.25, 0.9003]], "relaxed_in": "r²SCAN", "starting_structure": "a calculated one from the Materials Project"}, "values": {"net_doping_per_cm3": [1e+18, 1e+19, 1e+20, 1e+21], "seebeck_coefficient_microvolt_per_K": {"300 K": [295, 233, 87, 61], "600 K": [6, 172, 185, 104], "900 K": [-27, 15, 208, 140]}, "seebeck_coefficient_with_scattering_by_density_of_states_microvolt_per_K": {"300 K": [123, 185, 37, -39], "600 K": [-101, 9, 81, -38], "900 K": [-92, -82, 36, -7]}, "seebeck_coefficient_by_axis_microvolt_per_K": {"a": {"300 K": [177, 252, 108, 75], "600 K": [-76, 114, 222, 121], "900 K": [-66, -27, 217, 154]}, "b": {"300 K": [322, 224, 76, 52], "600 K": [57, 193, 164, 92], "900 K": [13, 53, 201, 127]}, "c": {"300 K": [302, 266, 109, null], "600 K": [null, 171, 211, null], "900 K": [null, null, null, null]}}, "conductivity_over_relaxation_time_1e18_per_ohm_m_s": {"300 K": [0.078, 0.59, 4.9, 26], "600 K": [0.61, 0.73, 3.9, 21], "900 K": [1.9, 1.8, 3.1, 17]}, "conductivity_over_relaxation_time_by_axis_1e18_per_ohm_m_s": {"a": {"300 K": [0.039, 0.26, 2.6, 22], "600 K": [0.48, 0.47, 2.4, 18], "900 K": [1.6, 1.5, 2.2, 14]}, "b": {"300 K": [0.16, 1.3, 9.4, 36], "600 K": [1.0, 1.3, 7.0, 31], "900 K": [2.8, 2.8, 5.1, 25]}, "c": {"300 K": [0.03, 0.24, 2.7, null], "600 K": [0.34, 0.39, 2.3, null], "900 K": [1.3, 1.2, 1.9, null]}}, "undoped_seebeck_coefficient_microvolt_per_K": {"300 K": -40, "600 K": -17, "900 K": -31}, "undoped_seebeck_coefficient_with_scattering_by_density_of_states_microvolt_per_K": {"300 K": -198, "600 K": -110, "900 K": -93}, "undoped_seebeck_coefficient_by_axis_microvolt_per_K": {"a": {"300 K": -216, "600 K": -96, "900 K": -70}, "b": {"300 K": 47, "600 K": 35, "900 K": 9}, "c": {"300 K": -83, "600 K": -54, "900 K": null}}, "undoped_conductivity_over_relaxation_time_1e18_per_ohm_m_s": {"300 K": 0.053, "600 K": 0.62, "900 K": 1.9}, "undoped_conductivity_over_relaxation_time_by_axis_1e18_per_ohm_m_s": {"a": {"300 K": 0.042, "600 K": 0.5, "900 K": 1.6}, "b": {"300 K": 0.095, "600 K": 1.0, "900 K": 2.8}, "c": {"300 K": 0.022, "600 K": 0.35, "900 K": 1.3}}, "undoped_carriers_of_each_sign_per_cm3": {"300 K": 3.6e+17, "600 K": 5.6e+18, "900 K": 2.4e+19}, "fermi_level_below_the_valence_band_top_eV": {"300 K": [-0.06, 0.0, 0.11, 0.28], "600 K": [-0.1, -0.07, 0.06, 0.25], "900 K": [-0.13, -0.12, -0.01, 0.2]}, "conductivity_mass_in_electron_masses": {"300 K": [0.46, 0.48, 0.58, 1.1], "600 K": [0.62, 0.63, 0.73, 1.3], "900 K": [0.99, 1.0, 1.1, 1.6]}, "seebeck_mass_in_electron_masses": {"300 K": [0.6, 0.6, 0.66, 2.1], "600 K": [0.78, 0.79, 0.93, 1.9], "900 K": [1.2, 1.2, 1.3, 1.9]}, "highest_power_factor_over_relaxation_time_1e10_W_per_m_K2_s": {"300 K": 9.6, "600 K": 23, "900 K": 34}, "doping_at_that_power_factor_per_cm3": {"300 K": 1e+21, "600 K": 1e+21, "900 K": 1e+21}, "seebeck_coefficient_at_that_power_factor_microvolt_per_K": {"300 K": 61, "600 K": 104, "900 K": 140}, "with_a_coefficient_of_at_least_100_microvolt_per_K": {"highest_power_factor_over_relaxation_time_1e10_W_per_m_K2_s": {"300 K": 3.9}, "doping_at_that_power_factor_per_cm3": {"300 K": 4e+19}, "seebeck_coefficient_at_that_power_factor_microvolt_per_K": {"300 K": 142}}, "gap_of_these_bands_eV": 0.16}, "ground_state": {"method": "r²SCAN", "program": "dft", "energy_above_hull_meV_per_atom": 0, "magnetic_order": "none"}, "notes_on_the_results": {"notes": ["The undoped crystal's own electrons and holes change the coefficient by 10 μV/K or more up to 10¹⁸ per cm³ at 300 K, up to 10¹⁹ at 600 K and up to 10²⁰ at 900 K, and the second set's often at heavier doping and lower temperature too. Those values, of which some even have their sign reversed, hang on the gap, and on giving electrons and holes the same relaxation time. r²SCAN usually makes a gap too narrow. HSE06 gives these bands a gap of 0.32 eV.", "The bands have a gap of 0.16 eV, against a gap of 0.16 eV without spin–orbit coupling.", "Within 0.3 eV of their top, the valence bands have maxima at Γ (one valley), at a point near k = (0, 0.4, 0) (2 valleys, 0.17 eV lower) and at a point near k = (0.15, 0, 0.33) (4 valleys, 0.26 eV lower). Here k is in the reciprocal axes of the conventional cell. Valleys with a barrier of under 15 meV between them count as one. Where two bands cross, the interpolation can make the crossing look like a valley.", "The sums count the calculated bands' states within 1.2 eV of the band edges, with BoltzTraP2's limit on the Fermi function's argument (fd._FD_XMAX) set to 60. For the second set, our script finds the mean squared velocity at each energy in bins of 0.005 meV, on up to eight randomly shifted k-meshes.", "BoltzTraP2 interpolated the bands from 307 k-points that symmetry leaves distinct, and misses further points near the edges by about 2 meV. The crystal's lattice planes lie up to 10.1 Å apart, so each k-point near a band edge was put on a line of 12 across the zone, at right angles to those planes. As a check, the sums were repeated with lines of half as many, and with a Fourier series that is smoother from one line to the next, and on a coarser mesh of the interpolated bands, each time with other random shifts. That changes the given tables of Seebeck coefficients and conductivities by 5% or less, with a coefficient's size taken as at least 86 μV/K and at most 500. Any that it changes by over 5%, or doesn't give, is null, as is an axis's coefficient wherever its conductivity is. So is any mass or power factor that rests on one, or itself changes by over 10%, or whose best doping isn't settled.", "The highest power factor is sought among the dopings of 10¹⁷ to 10²¹ per cm³ that give the coefficient the carriers' own sign, and leave the Fermi level within 0.5 eV of the gap. At 300, 600 and 900 K it is still rising at one of those limits. At 300 K its coefficient is under 100 μV/K in size, so the carriers' own conduction of heat would leave a poor thermoelectric.", "The remaining notes are on the crystal's structure and ground state.", "In r²SCAN, a gap as narrow as this crystal's is often half the real one, or less."]}, "run_times": {"this_property": ["r²SCAN+SOC single point with band energies, 5 runs (12 atoms, 54 k-points): from 17 s (bands at 9 k-points) to 5.9 min (bands at 199 k-points) on 16 vCPUs, summing to 7.8 min.", "BoltzTraP2, band interpolation and Boltzmann transport, 4 runs (12 atoms, 17 bands): from 14 s to 35 s (both of those: 307 irreducible k-points) on 4 vCPUs (AMD EPYC), summing to 88 s.", "BoltzTraP2, band interpolation and search for valleys (12 atoms, 17 bands, 114 irreducible k-points): 4 s on 4 vCPUs (AMD EPYC).", "Together these used 2.2 vCPU-hours."]}}